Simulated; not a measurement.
{"formula": "AgCrSe2", "space_group": "P6_3/mmc", "property": "electric field gradients and quadrupole couplings", "method": {"name": "r²SCAN", "program": "dft", "known_error": "In our tests on 74 crystals, none a known magnet or with a U, 83 quadrupole couplings lay typically 10% from the measured ones, but small ones can be far off, and in four salts with nearly degenerate d orbitals Fe's Mössbauer splittings were mostly 1.6 to 3 times too large."}, "notes": ["The gradients are for atoms at rest. Vzz is the tensor's principal value of largest size. A coupling is the size of eQVzz/h, for the isotope's tabulated quadrupole moment Q (Stone, IAEA, INDC(NDS)-0833, 2021).", "The gradients are those of the magnetic state, whose order, uneven filling of the orbitals or slight distortion can give a site a gradient or an asymmetry that the structure's symmetry forbids. Where it makes a site's atoms differ, the largest is given. An NQR line leaves out the hyperfine field of that order, which would split it.", "The remaining notes are on the crystal's structure and ground state.", "The crystal lies 11 meV per atom above another structure of this formula, a measured one (COD 9012117) in space group R3m.", "r²SCAN can choose the wrong magnetic order, or give one to a crystal that really has none."], "caution": "The crystal's structure or ground state is in some doubt; see the notes after the results.", "values": {"sites": {"Ag": {"Vzz_1e21_V_per_m2": -19.2, "asymmetry": 0.0}, "Cr": {"Vzz_1e21_V_per_m2": 1.2, "asymmetry": 0.0, "Vzz_axis": "along c", "isotope": "53Cr", "quadrupole_coupling_size_MHz": 4.35, "highest_NQR_line_MHz": 2.17}, "Se": {"Vzz_1e21_V_per_m2": 8.8, "asymmetry": 0.0}}}, "structure": {"cell": {"a": 3.714, "c": 15.273}, "sites": [["Ag", "2c", "1/3", "2/3", 0.25], ["Cr", "2a", 0, 0, 0], ["Se", "4f", "1/3", "2/3", 0.0879]], "relaxed_in": "r²SCAN", "starting_structure": "a calculated one from the Alexandria database"}, "ground_state": {"method": "r²SCAN", "program": "dft", "energy_above_hull_meV_per_atom": 11, "magnetic_order": "antiferromagnetic"}, "notes_on_the_results": {"notes": ["By Löwdin's projections, Cr's d orbitals hold 4.72 electrons, and dxy + dx²−y² − (dxz + dyz)/2 − dz² is +0.04, with z along the axis of Vzz. These counts move charge from anions to cations, so they compare only between sites with like neighbours, and to about 0.03 electron. A positive imbalance makes Vzz more positive, but uneven p orbitals, which aren't counted, often outweigh it.", "The remaining notes are on the crystal's structure and ground state.", "Without a U, the gap in r²SCAN of a compound with moments on an open d shell can be several times too narrow."]}, "run_times": {"this_property": ["r²SCAN single point with electric field gradients (8 atoms, 300 k-points, spin-polarised): 27 s on 4 vCPUs (AMD EPYC).", "r²SCAN single point (8 atoms, 300 k-points, spin-polarised): 32 s on 4 vCPUs (AMD EPYC).", "Together these used 3.9 vCPU-minutes."]}}